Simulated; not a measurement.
{"formula": "GaAlAs2", "space_group": "P-4m2", "property": "a dopant's or impurity's charge states, levels and formation energy", "of": {"defect": "Bi on As's site"}, "series": ["Guests on As's site in GaAlAs2 (P-4m2)", "Bi on As's site in different crystals"], "results": {"r²SCAN": {"method": {"name": "r²SCAN supercell at one k-point, searched from several starting structures in PBEsol, corrected for its size, and set against HSE06's band edges, with the energies of the states that are stable or nearly so from a larger supercell of 96 atoms at four k-points", "program": "VASP 6.6.1 for the supercells and the alignment of the band edges, and our DFT code for the host's permittivities, gap in HSE06 and competing phases, with our own scripts for the search, the relaxations and the size correction", "known_error": "As it's run here, against 16 measured levels of s and p elements on a site (12 in Si or Ge), this method was 0.09 eV off on average, or 7% of the gap (34% at worst), where guessing mid-gap is 31% off. That passed our mark. It gave no value for 2 more. The tests of the method as it's run here weren't blind: the calculation, and our rules for which values count, were refined after results on those cases had been seen, though nothing was fitted to them. Formation energies were checked only for 8 interstitial 3d metals in Si, and were 0.43 eV (16%) from measured ones on average, and mostly too low.", "formation_energies": "They are VASP's, all lowered by 0.07 eV, which is our DFT code's difference from it on single points at a charge of 0, each with its own elements. That is because VASP's PAW files here are lighter."}, "values": {"host_band_gap_in_HSE06_eV": 1.85, "stable_charges": [0], "transition_levels": [], "formation_energy_with_fermi_level_at_valence_band_top_eV": {"+2": 1.13, "+1": 0.82, "0": 0.67}, "formation_energy_with_fermi_level_in_mid_gap_eV": 0.67, "growth_for_these_energies": {"favours_the_defect": "most", "chemical_potentials_from_elements_at_0_K_eV": {"Bi": 0.0, "As": -0.85}, "in_equilibrium_with": ["solid GaBi from the Materials Project", "solid GaAs from the Materials Project"]}}, "bader_charges": {"method": "Bader's partition of r²SCAN's density in our DFT code, on VASP's structures and spins, in units of e. They are usually much smaller than formal charges.", "by_the_cell's_charge": {"0": {"guest": -1.08, "atom_that_it_replaces": -1.45, "nearest_neighbours": [{"element": "Ga", "count": 2, "mean_charge": 0.67, "in_the_perfect_crystal": 0.79}, {"element": "Al", "count": 2, "mean_charge": 2.05, "in_the_perfect_crystal": 2.11}]}}}, "second_code": {"method": "Our DFT code repeated the stable states in r²SCAN as single points on VASP's structures and spins, with its own PAW files and its own energies of the elements. It then searched each for a lower electronic state, with the spin free and the atoms held. The structures, the band edges, any change in a larger supercell and any hydrogen-like estimate are taken from the first calculation, so those aren't checked.", "formation_energy_from_the_elements_in_mid_gap": {"VASP_eV": 1.58, "dft_eV": 1.52, "difference_as_percent": -4.1}, "search_by_charge": {"0": "It found no state more than 0.05 eV lower."}}}, "HSE06": {"method": {"name": "HSE06 supercell at one k-point, with the atoms relaxed from where r²SCAN left them after a search in PBEsol, and corrected for its size, with r²SCAN's changes of energy in a larger supercell of 96 atoms at four k-points", "program": "Our DFT code, after the semilocal runs in VASP 6.6.1, with our own scripts for the search, the relaxations and the size correction", "known_error": "As it's run here, against 18 measured levels of s and p elements on a site (13 in Si or Ge), this method was 0.08 eV off on average, or 9% of the gap (36% at worst), and mostly too high, where guessing mid-gap is 32% off. That passed our mark. The tests of the method as it's run here weren't blind: the calculation, and our rules for which values count, were refined after results on those cases had been seen, though nothing was fitted to them."}, "values": {"host_band_gap_eV": 1.85, "stable_charges": [0], "transition_levels": []}}, "DD-RSH-CAM": {"method": {"name": "DD-RSH-CAM supercell at one k-point, with the atoms relaxed from where r²SCAN left them after a search in PBEsol, and corrected for its size, with r²SCAN's changes of energy in a larger supercell of 96 atoms at four k-points", "program": "Our DFT code, after the semilocal runs in VASP 6.6.1, with our own scripts for the search, the relaxations and the size correction", "known_error": "As it's run here, against 16 measured levels of s and p elements on a site (13 in Si or Ge), this method was 0.10 eV off on average, or 10% of the gap (42% at worst), and mostly too high, where guessing mid-gap is 31% off. That passed our mark. It gave no value for 2 more. The tests of the method as it's run here weren't blind: the calculation, and our rules for which values count, were refined after results on those cases had been seen, though nothing was fitted to them."}, "values": {"host_band_gap_eV": 2.01, "stable_charges": [0], "further_charges_may_be_stable": true, "transition_levels": []}}}, "agreement": "The functionals r²SCAN, HSE06 and DD-RSH-CAM agree that this defect stays neutral, with no donor or acceptor level. Further charges may be stable in DD-RSH-CAM. These results aren't independent: the hybrids start from r²SCAN's structures and spins, or from each other's, and try no other charge, and r²SCAN takes HSE06's band edges.", "formation_energy_from_the_elements_in_mid_gap": {"about": "The guest comes from its element at 0 K, and any atom that it replaces returns to its own, so no compound limits their chemical potentials. The Fermi level is in the middle of HSE06's gap, and each method has its own lowest charge there. The elements have r²SCAN's structures and magnetic orders in each method, but for weak moments and moves worth under 0.05 eV, and any change that r²SCAN found in a larger supercell is added in each. Unless it's noted otherwise, the r²SCAN and rev-vdW-DF2 values are VASP's, shifted by our DFT code's difference from it on single points in r²SCAN. The HSE06 value comes from the same code and supercells as its levels, with no dispersion forces. The rev-vdW-DF2 value comes from single points in VASP on r²SCAN's structures and spins, at each charge within 0.5 eV of the lowest in r²SCAN. HSE06's and rev-vdW-DF2's formation energies haven't been checked against measurements.", "r²SCAN": {"program": "VASP, shifted towards our DFT code", "charge": 0, "energy_eV": 1.52}, "HSE06": {"program": "our DFT code", "charge": 0, "energy_eV": 1.47, "by_charge_with_fermi_level_at_valence_band_top_eV": {"0": 1.47}}, "rev-vdW-DF2": {"program": "VASP, shifted towards our DFT code", "charge": 0, "energy_eV": 1.52}, "agreement": {"on_the_sign": "they agree", "spread_eV": 0.05, "spread_as_percent_of_the_mean_size": 3}}, "explaining_quantities": {"about": "These are for the first supercell, and the charges that came out stable, except those whose energy is only an estimate. Each functional relaxes from the last one's structure, and stops once it's predicted to gain under 8 meV more (16 in r²SCAN, after its first step), so distances may be a few hundredths of an Å off its own minimum, or still the last one's. One k-point can split bonds that should be equal, by as much as 6% for a soft centre in a narrow gap, and so a splitting of that size doesn't show a real distortion. A guest's move off its site may be false too. Orbitals are Kohn–Sham ones at the supercell's one k-point, which misses the band edges, and count from that functional's own valence-band top with no correction for the cell's charge, so they aren't transition levels. The nearest atoms needn't all be bonded.", "host_band_edges_on_r²SCAN's_structure_with_the_mean_potentials_aligned": {"r²SCAN": {"valence_band_top_eV": 0.0, "conduction_band_bottom_eV": 1.45}, "HSE06": {"valence_band_top_eV": -0.2, "conduction_band_bottom_eV": 1.65}}, "host_static_permittivity_in_r²SCAN_principal_values": [11.8, 11.8, 11.8], "r²SCAN": {"moments_and_shares": "within VASP's atomic spheres", "nearest_atoms_of_the_replaced_atom_Å": {"Al": [2.46, 2.45], "Ga": [2.46, 2.46]}, "by_charge": {"0": {"no_atom_moved_in_this_functional": true, "nearest_atoms_Å": {"Ga": [2.64, 2.64], "Al": [2.66, 2.66]}, "guest_off_its_site_Å": 0.01, "largest_move_of_a_host_atom_Å": 0.21, "the_cell's_moment_μB": 0, "highest_filled_orbital": {"eV": 0.0, "percent_on_the_guest": 16}, "lowest_empty_orbital": {"eV": 2.14, "percent_on_the_guest": 2}}}}, "HSE06": {"moments_and_shares": "Hirshfeld's and Voronoi's, in our DFT code", "nearest_atoms_of_the_replaced_atom_Å": {"Al": [2.46, 2.45], "Ga": [2.46, 2.46]}, "by_charge": {"0": {"no_atom_moved_in_this_functional": true, "nearest_atoms_Å": {"Ga": [2.64, 2.64], "Al": [2.66, 2.66]}, "guest_off_its_site_Å": 0.01, "largest_move_of_a_host_atom_Å": 0.21, "the_cell's_moment_μB": 0, "highest_filled_orbital": {"eV": -0.04, "percent_on_the_guest": 10}, "lowest_empty_orbital": {"eV": 2.49, "percent_on_the_guest": 2}}}}, "DD-RSH-CAM": {"moments_and_shares": "Hirshfeld's and Voronoi's, in our DFT code", "nearest_atoms_of_the_replaced_atom_Å": {"Al": [2.45, 2.45], "Ga": [2.46, 2.46]}, "by_charge": {"+1": {"is_settled": false, "nearest_atoms_Å": {"Al": [2.64, 2.65], "Ga": [2.7, 2.71]}, "guest_off_its_site_Å": 0.05, "largest_move_of_a_host_atom_Å": 0.22, "the_cell's_moment_μB": 1, "moment_on_the_guest_μB": 0.17, "highest_filled_orbital": {"eV": -0.08, "percent_on_the_guest": 10}, "lowest_empty_orbital": {"eV": 0.47, "percent_on_the_guest": 14}}, "0": {"no_atom_moved_in_this_functional": true, "nearest_atoms_Å": {"Ga": [2.64, 2.64], "Al": [2.65, 2.65]}, "guest_off_its_site_Å": 0.01, "largest_move_of_a_host_atom_Å": 0.21, "the_cell's_moment_μB": 0, "highest_filled_orbital": {"eV": -0.03, "percent_on_the_guest": 11}, "lowest_empty_orbital": {"eV": 2.55, "percent_on_the_guest": 1}}}}}, "structure": {"host": {"relaxed_in": "r²SCAN", "relaxed_by": "our DFT code", "cell": {"a": 4.014, "c": 5.669}, "sites": [["Ga", "1a", 0, 0, 0], ["Al", "1c", 0.5, 0.5, 0.5], ["As", "2g", 0, 0.5, 0.2507]], "starting_structure": "an ordered model of a disordered alloy, made by putting other elements into a structure from the Materials Project or the Crystallography Open Database and relaxing it with the learned potential PET-OMat"}, "defect_in_r²SCAN": {"supercell_vectors_Å": [[-4.014, -8.028, -5.669], [4.014, -8.028, 5.669], [-8.028, 4.014, 5.669]], "the_16_nearest_atoms_from_the_guest_by_charge_Å": {"0": [["Ga", 0.0, 2.13, -1.55], ["Ga", 0.0, -2.13, -1.55], ["Al", 2.18, 0.01, 1.52], ["Al", -2.18, 0.0, 1.51], ["As", 0.02, -4.03, -0.01], ["As", -0.02, 4.04, -0.02], ["As", -2.03, -2.03, 2.85], ["As", 2.04, -2.02, 2.85], ["As", -2.03, 2.04, 2.85], ["As", 2.04, 2.04, 2.85], ["As", -4.06, -0.01, -0.04], ["As", 4.07, 0.02, 0.0], ["As", 2.04, -2.03, -2.9], ["As", -2.04, 2.03, -2.9], ["As", 2.03, 2.03, -2.9], ["As", -2.04, -2.04, -2.91]]}}}, "notes": {"on all the methods": ["Charges from +2 to −2 were calculated, in a supercell of 48 atoms whose images lie 10.6 Å apart. There, at one mean-value k-point, away from Γ, VASP relaxed 33 defect structures with PBEsol, and then, with r²SCAN, the best at each charge that the defect held. A relaxation stops, often at its first step in the second functional, once it is predicted to gain under 4 meV more in the first or 8 meV in the second (16 after its first step), and that gain is counted. One that runs out of steps may have up to 50 meV left. The size correction (after Kumagai and Oba) uses a static permittivity of 11.8. Of the structures in PBEsol, 12 began from random distortions, at charges of +2, +1 and 0. Where PBEsol left other forms near the best there, the lowest few were relaxed in r²SCAN too. That stage found no clearly lower state that is counted.", "Spin–orbit coupling is left out, and could move a level in the 6p shell of Bi by half an eV or more, though hardly one in its 6s shell.", "An electron that might trap itself beside it wasn't sought.", "Only the nearest neighbours are listed, so longer bonds may be left out.", "Every value leaves out spin–orbit coupling, which in r²SCAN narrows the host's gap by 0.10 eV (7%).", "The host was relaxed with its symmetry kept. On a coarser k-mesh that both codes took, VASP's gap with the supercell's PAW files differs from our DFT code's in HSE06 by −0.003 eV (−0.2%), and in DD-RSH-CAM by −0.003 eV (−0.2%).", "DD-RSH-CAM's share of exact exchange comes from the electronic permittivity in r²SCAN, and wasn't made self-consistent. Fitted to the screening in the random-phase approximation on r²SCAN's bands, its inverse range is 1.20 Å⁻¹.", "The search can still miss a lower structure. In 91 settled defects of a random sample, twelve further random starting structures at each charge that they held lowered the least energy at some Fermi level by over 0.1 eV in 11, in r²SCAN's first supercell. The median of those falls was 0.4 eV (17% of the gap), and the largest 1.9 eV. Counting unstable charges too, 27 of 424 states fell by over 0.1 eV. This record's values include no such further random structures.", "To scale any error here, 0.1 eV is 5.4% of this crystal's gap in HSE06. The tests and other runs of ours that the methods' notes cite mostly used earlier builds of the programs."], "on r²SCAN": ["Aligned by the mean electrostatic potential, HSE06's valence-band top lies 0.20 eV below r²SCAN's, and its conduction-band bottom 0.19 eV above r²SCAN's, whose gap is 1.45 eV with the supercell's settings. Unless it is said below, a deep level stays put while those edges move, so its depth changes by that edge's shift.", "With r²SCAN, VASP also relaxed the states that are stable or nearly so in a larger supercell, of 96 atoms whose images lie 13.9 Å apart, and corrected them likewise. That changed their energies by +0.08 eV at +1 and −0.03 eV at 0. In that cell they and the perfect crystal were last relaxed with four k-points in place of one, which by itself changed their energies by up to 0.01 eV, except that a state with a trapped or a widely spread carrier kept one, and takes that change from a state without it. The results include those changes, while the structures are the first cell's. Any other charge takes the change of the nearest one that was repeated. Counting from the valence-band top, the first cell alone gave no level in the gap.", "The defect is neutral at every Fermi level, with no level in the gap. No positive state was found to be stable in the gap (though the crossing (+1/0) lies only 0.16 eV inside the valence band).", "At a charge of 0, it has 2 Ga at 2.64 Å and 2 Al at 2.66 Å, where As had 2 Al at 2.45 Å and 2 Ga at 2.46 Å.", "These energies put the crystal 4 meV per atom above its competing phases of other formulas, which is within the functional's error, so it is taken as level with them, which narrows the chemical potentials' range or fixes them.", "At a charge of +2 and +1, where it isn't stable, the last carriers may be the band's own, which only so small a cell holds near the defect.", "The chemical potentials rest on energies at 0 K in r²SCAN, by our DFT code, of the elements, the host and any competing phases, each relaxed within its symmetry and searched for lower magnetic states in small cells. Those phases were picked from lists of known and predicted crystals by earlier calculations and learned potentials' estimates, so one may have been missed. Unmeasured cells that seem to be only the host with a little of the guest weren't counted.", "The formation energy depends only on the difference between the two chemical potentials, and other pairs may give the same.", "The potentials depend on a compound of which our lists have no measured structure. If it isn't really so stable, the defect would usually cost less."], "on HSE06": ["Our DFT code then relaxed the perfect cell and four of the defect's structures in HSE06, on the same lattice. The perfect cell's atoms hardly moved. The valence-band top and the gap of 1.85 eV are HSE06's by our DFT code for the crystal's own cell, whose atoms were relaxed likewise, but on a k-mesh and with its symmetry kept. That hardly changed the gap.", "At each structure's end our DFT code searched for a lower electronic state, with the net spin free. The atoms were held in that search, so it can miss a state that is lower only once they have moved. For the states that count it found none more than 0.03 eV lower.", "With r²SCAN, VASP also relaxed the states that are stable or nearly so in a larger supercell, of 96 atoms whose images lie 13.9 Å apart, and corrected them likewise. That changed their energies by +0.08 eV at +1 and −0.03 eV at 0. In that cell they and the perfect crystal were last relaxed with four k-points in place of one, which by itself changed their energies by up to 0.01 eV, except that a state with a trapped or a widely spread carrier kept one, and takes that change from a state without it. HSE06 wasn't run in that cell, and its energies at those charges are given the same changes. Any other charge takes the change of the nearest one that was repeated.", "The defect is neutral at every Fermi level, with no level found in the gap. No positive state was found to be stable in the gap (though the crossing (+1/0) lies only 0.09 eV inside the valence band). No negative state was found to be stable in the gap.", "Counting from the valence-band top, the study from r²SCAN's energies, in the same gap, has no level in the gap.", "At a charge of 0, it has 2 Ga at 2.64 Å and 2 Al at 2.66 Å, where As had 2 Al at 2.45 Å and 2 Ga at 2.46 Å.", "The defect's own relaxation in HSE06 gained 0.01 eV at +2, 0.01 eV at +1 and 0.00 eV at 0."], "on DD-RSH-CAM": ["Our DFT code then relaxed the perfect cell and four of the defect's structures in DD-RSH-CAM, on the same lattice. The perfect cell's atoms moved by up to 0.01 Å, which gained 0.01 eV, and the defect's structures were given the same moves beforehand. The valence-band top and the gap of 2.01 eV are DD-RSH-CAM's by our DFT code for the crystal's own cell, whose atoms were relaxed likewise, but on a k-mesh and with its symmetry kept. That narrowed the gap by 0.01 eV. DD-RSH-CAM's share of exact exchange falls from 100% at short range to 10% at long range, which is the inverse of the crystal's electronic permittivity, and is half way between at 0.4 Å.", "A carrier is widely spread in the hybrid. In so small a cell such a hole's exchange with itself and the size correction tend to make its level too deep, and it may really be shallow. The levels beside a charge of +1 aren't settled.", "A charge of +1 isn't counted, since its last carriers are probably the band's own, which only so small a cell holds near the defect.", "At each structure's end our DFT code searched for a lower electronic state, with the net spin free. The atoms were held in that search, so it can miss a state that is lower only once they have moved. For the states that count it found none more than 0.03 eV lower.", "With r²SCAN, VASP also relaxed the states that are stable or nearly so in a larger supercell, of 96 atoms whose images lie 13.9 Å apart, and corrected them likewise. That changed their energies by +0.08 eV at +1 and −0.03 eV at 0. In that cell they and the perfect crystal were last relaxed with four k-points in place of one, which by itself changed their energies by up to 0.01 eV, except that a state with a trapped or a widely spread carrier kept one, and takes that change from a state without it. DD-RSH-CAM wasn't run in that cell, and its energies at those charges are given the same changes. Any other charge takes the change of the nearest one that was repeated.", "As the Fermi level rises through the gap, the defect's charge seems to go from +1 to 0. (+1/0) isn't settled, and came out 0.00 eV above the valence-band top and 2.01 eV below the conduction-band bottom. No negative state was found to be stable in the gap.", "Counting from the valence-band top, the study from r²SCAN's energies, in HSE06's gap of 1.8 eV, has no level in the gap.", "At a charge of 0, it has 2 Ga at 2.64 Å and 2 Al at 2.65 Å, where As had 2 Al at 2.45 Å and 2 Ga at 2.46 Å. At a charge of +1, with one unpaired electron and 33% of the atoms' spin on one Bi and two As, it has 2 Al at 2.65 Å and 2 Ga at 2.70 Å, where As had 2 Al at 2.45 Å and 2 Ga at 2.46 Å.", "The defect's own relaxation in DD-RSH-CAM gained 0.01 eV at +2, 0.01 eV at +1 and 0.00 eV at 0. At a charge of +1 a carrier has a wide orbital, which in so small a cell gains up to 0.19 eV too much by exchange with itself, so it may be bound that much less."]}, "run_times": ["HSE06 single point, with a search for lower states, in our DFT code (48 atoms): 100 s on 8 vCPUs (AMD EPYC).", "HSE06 relaxation, with a search for lower states, in our DFT code, 5 runs (48 atoms): 65 to 719 s each on 8 vCPUs (AMD EPYC, Intel Xeon).", "HSE06 band edges of the host in our DFT code (4 atoms): 5 s on 16 vCPUs (AMD EPYC).", "HSE06 relaxation of the host's own cell in our DFT code (4 atoms): 9 s on 8 vCPUs (AMD EPYC).", "HSE06 band edges of the host in our DFT code (4 atoms): 15 s on 8 vCPUs (Intel Xeon).", "DD-RSH-CAM single point, with a search for lower states, in our DFT code (48 atoms): 183 s on 8 vCPUs (AMD EPYC).", "DD-RSH-CAM relaxation, with a search for lower states, in our DFT code, 5 runs (48 atoms): 120 to 894 s each on 8 vCPUs (AMD EPYC, Intel Xeon).", "DD-RSH-CAM band edges of the host in our DFT code (4 atoms): 6 s on 16 vCPUs (AMD EPYC).", "DD-RSH-CAM relaxation of the host's own cell in our DFT code (4 atoms): 11 s on 8 vCPUs (AMD EPYC).", "DD-RSH-CAM band edges of the host in our DFT code (4 atoms): 22 s on 8 vCPUs (Intel Xeon).", "HSE06 single point of a reference in our DFT code, 2 runs (2 atoms): 16 to 28 s each on 8 vCPUs (AMD EPYC).", "r²SCAN single point, with a search for lower states, in our DFT code, 2 runs (48 atoms): 27 to 106 s each on 8 vCPUs (AMD EPYC, Intel Xeon).", "r²SCAN single point of a reference in our DFT code, 2 runs (2 atoms): 3 to 5 s each on 8 vCPUs (AMD EPYC)."]}